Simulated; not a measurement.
{"formula": "K2GeF6", "space_group": "P-3m1", "property": "point defect", "of": {"defect": "interstitial F"}, "method": {"name": "r²SCAN supercell at one k-point, searched from several starting structures in PBEsol, relaxed in VASP, given its energies by single points in our DFT code, corrected for its size, and set against HSE06's band edges", "program": "VASP 6.6.1 for the supercells' structures, with our DFT code for their energies, our DFT code for the band edges and the permittivity, and pydefect 0.10.1 for the correction", "known_error": "This sort of defect wasn't checked systematically, but donors' levels deeper than 0.1 eV were 0.4 eV from measured ones on average, and anion vacancies' 0.6 eV; formation energies were 0.5 eV off for Schottky and Frenkel pairs, nearly all in halides, and a like calculation of neutral oxygen vacancies was 0.8 eV off. All those tests but the oxygen vacancies' had VASP's energies for the supercells, and not our DFT code's. The cells weren't relaxed again in our DFT code, which would usually change the energies only slightly. A capture's relaxation and emission peak are more sensitive to that."}, "notes": ["Charges from +1 to −1 were calculated, in a supercell of 54 atoms whose images lie 9.7 Å apart. There, at one mean-value k-point, away from Γ, VASP relaxed nine defect structures with PBEsol, and then, with r²SCAN, the best at each charge that the defect held. A relaxation stops, often at its first step in the second functional, once it is predicted to gain under 4 meV more in the first or 8 meV in the second, and that gain is counted. One that runs out of steps may have up to 50 meV left. The size correction (after Kumagai and Oba) uses a static permittivity of 5.7 to 7.5 by axis.", "The remaining notes are on the crystal's structure and ground state.", "The gap of a halide in r²SCAN is typically 25 to 35% too narrow, by our tests."], "caution": "Some of these results are doubtful; see the notes after them.", "structure": {"cell": {"a": 5.61, "c": 4.614}, "sites": [["K", "2d", "1/3", "2/3", 0.2991], ["Ge", "1a", 0, 0, 0], ["F", "6i", 0.1539, 0.8461, 0.7805]], "relaxed_in": "r²SCAN", "starting_structure": "a measured one from the Crystallography Open Database"}, "values": {"host_band_gap_eV": 8.74, "stable_charges": [1, 0, -1], "transition_levels": [{"charges": "+1/0", "above_valence_band_eV": 1.48, "below_conduction_band_eV": 7.26}, {"charges": "0/-1", "above_valence_band_eV": 4.22, "below_conduction_band_eV": 4.52}], "formation_energy_with_fermi_level_at_valence_band_top_eV": {"+1": 0.65, "0": 2.12, "-1": 6.34}, "formation_energy_with_fermi_level_in_mid_gap_eV": 1.97, "growth_for_these_energies": {"favours_the_defect": "most", "chemical_potentials_from_elements_at_0_K_eV": {"F": -1.09}, "in_equilibrium_with": ["F₂ gas at 1000 K and 1 bar"]}, "opposite_growth": {"chemical_potentials_from_elements_at_0_K_eV": {"F": -3.82}, "in_equilibrium_with": ["elemental Ge", "solid KF from the Materials Project"], "adds_to_formation_energy_eV": 2.73}, "unpaired_electrons": {"+1": 0, "0": 1, "-1": 0}, "capture_of_a_carrier": {"charge_before": 0, "captures": "electron", "zero_phonon_line_eV": 4.52, "relaxation_energy_eV": 2.26, "mean_phonon_energy_meV": null, "huang_rhys_factor": null, "classical_barrier_to_nonradiative_capture_eV": null, "emission_peak_if_radiative_eV": 2.26, "emission_width_at_300_K_eV": 0.91}}, "ground_state": {"method": "r²SCAN", "program": "our DFT code", "energy_above_hull_meV_per_atom": 0, "magnetic_order": "none"}, "notes_on_the_results": {"notes": ["Aligned by the mean electrostatic potential, HSE06's valence-band top lies 1.13 eV below r²SCAN's, and its conduction-band bottom 0.37 eV above r²SCAN's, whose gap is 7.24 eV with the supercell's settings. Unless it is said below, a deep level stays put while those edges move, so its depth changes by that edge's shift.", "The formation energies and levels are from single points in our DFT code with r²SCAN, at the same k-point, on the structures that VASP relaxed: the perfect cell's and the defect's at charges of +1, 0 and −1. The elements' energies are our DFT code's too, as the chemical potentials are. The structures, the spins, the orbitals that decide which states count and the relaxation that follows a capture are VASP's. So are r²SCAN's own gap and band edges above, and the energy by which the perfect crystal traps a carrier, which therefore compares only roughly with the energies here.", "At a charge of −1, it has 1 Ge at 1.89 Å, 2 F at 2.22 Å and 1 K at 2.50 Å, and 2 F atoms have moved 0.6 to 0.7 Å away from it. At a charge of 0, with one unpaired electron and 65% of the atoms' spin on one F, it has 2 F at 2.02 Å. At a charge of +1, it has 2 F at 1.70 to 1.73 Å.", "From its element at 0 K, whatever else that would form, it costs 1.09 eV less.", "At a charge of 0 the defect can capture an electron from the conduction-band bottom, which frees 4.52 eV. The atoms then move, and give 2.26 eV to phonons, so the emission peaks at 2.26 eV. Of that relaxation, 0.72 eV is the correction for the cell's size, mostly for the ions' polarisation beyond it. The motion and its forces are only those within the cell. By the forces that set off that motion, the phonons' mean energy is 49 meV, and so the Huang–Rhys factor is 47. That makes the band 0.78 eV wide at half its height in the cold, and 0.91 eV at 300 K. The two states' parabolas cross 0.56 eV up, which is the classical barrier to capture without light. Any error in HSE06's gap passes into these energies. The atoms' path between the two charges isn't known, so the phonons' energy, the Huang–Rhys factor and the barrier can't be trusted. The electron is taken from its band's edge, though by this method it first traps itself in this crystal, by 1.57 eV, which would lower the zero-phonon line by as much. In our tests in GaN, this method's emission peaks were 0.15 to 0.9 eV too low.", "F₂ is taken as no richer than at 1000 K and 1 bar, and all else is at 0 K. With the Fermi level less than 2.40 eV below the conduction-band bottom its energy is below zero, so it would form until it had pushed the Fermi level back.", "By this method, the last hole at a charge of +1 is bound hardly more deeply, if at all, than one that traps itself in the perfect crystal, which gains 1.75 eV with its self-interaction avoided. So it may belong or pass to the host, and that charge may not be stable. Each charge's spin was chosen at a k-point that splits degenerate levels, and in PBEsol unless another came close there, so a higher one may be the true one. Only its likeliest places were calculated, so a lower one may have been missed. Only the nearest neighbours are listed, so longer bonds may be left out. HSE06 often makes so wide a gap too narrow, by a few tenths of an eV or, in the widest, by over 2 eV, so levels may lie further from one edge or both than is given, and one just inside the true gap may be missed. The edges' error also passes into the formation energies of charged states, and of those with a shallow or localised carrier."]}, "run_times": {"this_property": ["Our DFT code, r²SCAN single point (9 atoms, 80 k-points): 5 s on 4 vCPUs (AMD EPYC).", "Our DFT code, HSE06 single point with band energies (9 atoms, 48 k-points, bands at 2 k-points): 18 s on 16 vCPUs (AMD EPYC).", "Our DFT code, r²SCAN single point with band energies (9 atoms, 175 k-points, bands at 4 k-points): 7 s on 4 vCPUs (AMD EPYC).", "Our DFT code, r²SCAN DFPT Γ-point phonons, permittivity and Born charges with their ground state (9 atoms, 80 k-points, further k-points of its own for the field's response): 13 s on 16 vCPUs (AMD EPYC).", "pydefect, finite-size charge corrections, 11 runs: 2 s each on 4 vCPUs, summing to 22 s.", "Our DFT code, r²SCAN single point, 4 runs (1 k-point): from 17 s (55 atoms, charged cell) to 33 s (55 atoms, spin-polarised) on 4 vCPUs (Intel Xeon), summing to 85 s.", "Its runs, timed or not, include those on the perfect crystal, and any on an element, but not those behind its hull of competing phases."]}}